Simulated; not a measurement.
{"formula": "AgMnO2", "space_group": "Cmcm", "property": "electronic permittivity and Born charges", "method": {"name": "HSE06 perturbation theory, with the ions held, on the structure from r²SCAN+U (U = 1.7 eV on Mn), in its magnetic order", "program": "dft", "known_error": "In our tests of HSE06 on 15 magnetic insulators, beside four in which it gave no value or didn't finish, the electronic permittivity was typically 6% from the measured one, and no crystal's mean error was much over 10%, except in two compounds of Eu, whose values were 20 and 51% too high."}, "notes": ["The indices and the reflectance, at normal incidence, hold well below the gap and above the vibrations, and the polarisability is by Clausius and Mossotti's relation. A single permittivity is a mean over directions, and the single index and the reflectance follow from the mean electronic permittivity. The principal indices are listed lowest first, and the birefringence is their spread.", "Tensors have x along a and y in the plane of a and b, and a Born tensor is that of the atom at its site's listed position, with a row for each direction of the field.", "The structure's stability wasn't tested in HSE06.", "The remaining notes are on the crystal's structure and ground state.", "In our tests on oxides, the gap in r²SCAN with a U missed measured ones by 0.5 eV on average, and was about as often too wide as too narrow.", "r²SCAN+U can choose the wrong magnetic order, or give one to a crystal that really has none.", "With a U, an order of the d orbitals can distort a crystal far more than it really does."], "caution": "Some of these results are doubtful; see the notes after them.", "values": {"electronic_permittivity": 5.8, "refractive_index": 2.41, "principal_refractive_indices": [2.286, 2.323, 2.601], "birefringence": 0.315, "reflectance_below_the_gap": 0.171, "electronic_polarisability_Å3_per_formula_unit": 7.42, "electronic_permittivity_tensor": [[6.77, 0, 0], [0, 5.23, 0], [0, 0, 5.4]], "born_charges_e": [{"site": "Ag", "mean": 1.1, "tensor": [[0.69, 0, 0], [0, 0.63, 0], [0, 0, 1.97]]}, {"site": "Mn", "mean": 3.2, "tensor": [[4.61, 0, 0], [0, 2.86, 0.15], [0, -0.41, 2.14]]}, {"site": "O", "mean": -2.15, "tensor": [[-2.65, 0, 0], [0, -1.74, -0.08], [0, 0.21, -2.05]]}]}, "structure": {"cell": {"a": 2.901, "b": 5.603, "c": 12.427}, "sites": [["Ag", "4c", 0, 0.3718, 0.25], ["Mn", "4a", 0, 0, 0], ["O", "8f", 0, 0.3632, 0.0823]], "relaxed_in": "r²SCAN+U (U = 1.7 eV on Mn)", "starting_structure": "a calculated one from the Materials Project"}, "ground_state": {"method": "r²SCAN+U", "program": "dft", "energy_above_hull_meV_per_atom": 0, "magnetic_order": "antiferromagnetic"}, "notes_on_the_results": {"notes": ["Where the gap without exact exchange is narrow or closed, as it is here, HSE06's electronic permittivity can be far off.", "The remaining notes are on the crystal's structure and ground state.", "The crystal's relaxation began in space group P6_3/mmc with 8 atoms in the primitive cell, and didn't keep that symmetry.", "Against the structure on which the magnetic orders were first compared, the lowest one's relaxation strains the crystal by up to 5.6% and shifts atoms by up to 0.20 Å."]}, "run_times": {"this_property": ["HSE06 single point (32 atoms, 24 k-points, spin-polarised): 14 min on 16 vCPUs (Intel Xeon).", "HSE06 DFPT permittivity and Born charges with their ground state (32 atoms, 24 k-points, further k-points of its own for the field's response, spin-polarised): 25 min on 32 vCPUs (Intel Xeon).", "Together these used 17 vCPU-hours."]}}